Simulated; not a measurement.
{"formula": "La6AgAl", "space_group": "I4/mmm", "property": "optical response and colour of a metal", "method": {"name": "r²SCAN", "program": "dft", "known_error": "In our tests on 21 metals, its reflectance near 633 nm missed the measured one by 4 percentage points in the median, but by 19 to 28 in copper, TiN and AuAl₂, and in an earlier test by 38 in VN."}, "notes": ["The spectrum is that of independent particles, without local fields or spin–orbit coupling. The free electrons' damping isn't calculated, but taken as 0.1 eV. The transitions between bands are smeared by 0.1 eV, and their lifetimes, which would smooth peaks and dips, are left out.", "A reflectance is a flat surface's at normal incidence, and the colour is that of its mirror reflection in daylight. They and ε are means over polarisations. The film is free-standing and has that mean ε, and the sunlight is AM1.5G. The sphere is far smaller than the wavelength, and a value for a range is a mean over photon energy.", "r²SCAN misplaces the f levels of La, so the transitions from or to them are unreliable.", "The lowest plasmon is taken as the first energy at which ε₁ rises through zero with an ε₂ under 2, or under 5 if that zero is sharp. The strongest peak of energy loss can lie far higher. Over 8 eV ε₁ often grazes zero, so the plasmon can be many eV wide, and another zero could have counted. Its energy hasn't been tested against measurement."], "structure": {"cell": {"a": 5.629, "c": 15.981}, "sites": [["La", "4e", 0, 0, 0.2795], ["La", "8g", 0, 0.5, 0.1082], ["Ag", "2a", 0, 0, 0], ["Al", "2b", 0, 0, 0.5]], "relaxed_in": "r²SCAN", "starting_structure": "a calculated one from the Alexandria database"}, "values": {"unscreened_plasma_energy_of_free_electrons_eV": 2.95, "least_unscreened_plasma_energy_over_polarisations_eV": 2.74, "polarisation_of_plasmon_and_onset": "none, as they are those of the mean ε", "lowest_plasmon_eV": 10.96, "interband_onset_eV": null, "reflectance_percent": {"450 nm": 67, "550 nm": 71, "633 nm": 70, "650 nm": 70}, "permittivity_at_633_nm": {"ε1": -14, "ε2": 26}, "interband_ε2": {"0.5 eV": 73, "0.75 eV": 71, "1 eV": 53, "1.25 eV": 48, "1.5 eV": 35, "2 eV": 25, "3 eV": 8.4, "5 eV": 4.0}, "plasmonic_quality_−ε1/ε2_at_633_nm": 0.53, "colour_CIELAB": {"L*": 87, "a*": -3, "b*": 3, "C*": 4}, "sunlight_absorbed_by_an_opaque_piece_percent": 31, "daylight_through_a_10_nm_film_percent": 19, "width_of_hyperbolic_range_eV": 0.0, "absorption_of_a_small_sphere_in_water_um2_per_um3": {"400 to 700 nm": 16, "700 to 1350 nm": 3.4}, "mean_interband_ε2_from_800_to_2500_nm": 55}, "ground_state": {"method": "r²SCAN", "program": "dft", "energy_above_hull_meV_per_atom": 40, "magnetic_order": "none"}, "notes_on_the_results": {"notes": ["The free electrons' plasma energy is 2.95 eV (3.0 across c and 2.7 along c). The mean ε₁ first rises through zero at 0.43 eV, but with an ε₂ of 84 that is too damped to count as a plasmon. The lowest zero that is sharp, or has little loss, is the plasmon at 10.96 eV.", "Up to 8 eV, the mean ε₂ of the transitions between bands has a local peak of 4.5 at 5.5 eV. It is already over 1 at 0.3 eV, the lowest energy that is looked at, so no onset is given. A clear window, in which it stays under 1 just above the plasmon, is looked for only where the plasmon lies under 5 eV.", "At 633 nm, depending on the polarisation, it reflects 72% across c and 66% along c, a contrast of 5 points by the unrounded values.", "Between 0.5 and 5 eV, a small sphere of it in water absorbs with its most prominent peak at 4.74 eV, where its cross-section for each volume is 135 μm² per μm³ and ε is −2.8 + 3.4i. The sphere's plasmon needs ε₁ near −3.5 and a small ε₂.", "From 1.29 eV to 1.73 eV, ε₁ is negative for one polarisation and positive for another, and that is the widest of several such stretches. But to count as hyperbolic it has to be larger in size than ε₂ in both, and no such range is 0.05 eV wide. Within that stretch it comes nearest at 1.48 eV, where ε is −19 + 37i across c and 8.8 + 31i along c."]}, "run_times": {"this_property": ["r²SCAN single point with independent-particle optics (8 atoms, 243 k-points, 186 bands, k·p interpolation between the k-points): 1.7 min on 4 vCPUs (AMD EPYC)."]}}